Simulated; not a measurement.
{"series": "Loss of SMe from As(SMe)Z2 as a radical, in the gas", "what_changes": "the ligand Z, which stays", "about": "These values are gathered from the members' own records, and the series may have further members that aren't given here. A pair of members is compared in the methods that have both. The methods disagree on it if two put it in opposite orders, each by more than any stated margin, and it's otherwise too close to tell if one is within that margin. Signs are counted likewise. A percentage is null where the mean size is within the margin. Agreement between methods doesn't show that they're right.", "quantities": [{"quantity": "the reaction's enthalpy at 298 K, in kJ/mol", "methods_and_checks": ["Single points, in Gaussian bases, on PBE0-D3(BJ) structures, with shared vibrational and spin–orbit terms. CCSD(T) is in a triple-zeta basis, with MP2's correction to quadruple zeta. A member may never have been made. The check that follows covers only the members that are marked as within it. On 36 measured main-group bond enthalpies (nearly all to H, halogens or alkyls, and none of them to Ga or In), ωB97M-V is off by a mean of 10 kJ/mol (3.1%), and passes the marks that were set beforehand."], "members": [{"member": "AsH2(SMe) (Z = H)", "ωB97M-V": 237.1, "PBE0-D3(BJ)": 240.2, "r²SCAN-D4": 232.0, "ωB97M(2)": 243.7, "CCSD(T)": 236.3}, {"member": "AsMe2(SMe) (Z = Me)", "ωB97M-V": 250.8, "PBE0-D3(BJ)": 252.1, "r²SCAN-D4": 244.8, "ωB97M(2)": 258.9, "CCSD(T)": 252.3}, {"member": "AsCl2(SMe) (Z = Cl)", "ωB97M-V": 236.9, "PBE0-D3(BJ)": 239.6, "r²SCAN-D4": 234.2, "ωB97M(2)": 244.5, "CCSD(T)": 238.3}, {"member": "As(SMe)3 (Z = SMe, methanethiolato)", "ωB97M-V": 235.8, "PBE0-D3(BJ)": 237.4, "r²SCAN-D4": 227.9, "ωB97M(2)": 242.5, "CCSD(T)": 236.5}], "agreement": {"margin": 4.0, "all methods": {"on_each_member's_sign": {"agree": 4, "disagree": 0}, "on_each_pair's_order": {"agree": 3, "disagree": 0, "too_close_to_tell": 3}}, "PBE0-D3(BJ) against ωB97M-V": {"on_each_member's_sign": {"agree": 4, "disagree": 0}, "on_each_pair's_order": {"agree": 3, "disagree": 0, "too_close_to_tell": 3}, "mean_difference": 2.17, "mean_absolute_difference_as_percent_of_the_mean_size": 0.9, "mean_absolute_difference_in_changes_between_members_as_percent_of_their_mean_size": 14.4}, "r²SCAN-D4 against ωB97M-V": {"on_each_member's_sign": {"agree": 4, "disagree": 0}, "on_each_pair's_order": {"agree": 3, "disagree": 0, "too_close_to_tell": 3}, "mean_difference": -5.43, "mean_absolute_difference_as_percent_of_the_mean_size": 2.3, "mean_absolute_difference_in_changes_between_members_as_percent_of_their_mean_size": 36.5}, "ωB97M(2) against ωB97M-V": {"on_each_member's_sign": {"agree": 4, "disagree": 0}, "on_each_pair's_order": {"agree": 3, "disagree": 0, "too_close_to_tell": 3}, "mean_difference": 7.25, "mean_absolute_difference_as_percent_of_the_mean_size": 3.0, "mean_absolute_difference_in_changes_between_members_as_percent_of_their_mean_size": 11.9}, "CCSD(T) against ωB97M-V": {"on_each_member's_sign": {"agree": 4, "disagree": 0}, "on_each_pair's_order": {"agree": 3, "disagree": 0, "too_close_to_tell": 3}, "mean_difference": 0.7, "mean_absolute_difference_as_percent_of_the_mean_size": 0.5, "mean_absolute_difference_in_changes_between_members_as_percent_of_their_mean_size": 16.8}}}, {"quantity": "the length of the bond that breaks, in Å", "methods_and_checks": ["Relaxed in PBE0-D3(BJ), in the DFT code. On 33 measured gas-phase bond lengths, PBE0-D3(BJ) is off by a mean of 0.009 Å (0.5%), and passes the marks that were set beforehand."], "members": [{"member": "AsH2(SMe) (Z = H)", "PBE0-D3(BJ)": 2.226}, {"member": "AsMe2(SMe) (Z = Me)", "PBE0-D3(BJ)": 2.239}, {"member": "AsCl2(SMe) (Z = Cl)", "PBE0-D3(BJ)": 2.209}, {"member": "As(SMe)3 (Z = SMe, methanethiolato)", "PBE0-D3(BJ)": 2.248}]}]}